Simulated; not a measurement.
{"formula": "BaIr2Cu", "space_group": "R3m", "property": "magnetic ground state among collinear orders", "method": {"name": "r²SCAN", "program": "dft", "known_error": "On metals with no moment on V to Ni or in an f shell in our tests, it told rightly whether a magnet has a net moment or is an antiferromagnet in 4 of 7, gave moments to 7 of 18 that have no magnetic order, and made weak magnets' moments several times too large. Its competing phases and elements may have used one too. Put on one zero, their energies agreed within 0.13 meV per atom in nine of ten, but about one magnetic run in fifty ended in another state."}, "notes": ["The moments are spins alone, and a site's is that within a sphere whose radius is about 0.4 of its atom's shortest bond.", "A label such as Ir1 counts that element's sites, in the structure's order.", "The values with spin–orbit coupling rest on a further run, with no atom moved and the spins started along c. All the others leave it out.", "The magnetic orders were compared without spin–orbit coupling, which is strong on Ir, and can change which is lowest.", "r²SCAN can give a metal moments that are too large, or that the real one lacks, and can choose the wrong order."], "caution": "Some of these results are doubtful; see the notes after them.", "values": {"magnetic_order": "ferromagnetic", "kind_of_order_is_decided_in_this_method": false, "net_moment_μB_per_formula_unit": 0.99, "magnetisation_T": 0.13, "site_moments_μB": {"Ir1": 0.49, "Ir2": 0.51}, "spin_polarisation_at_fermi_level_percent": -41, "with_spin_orbit": {"sizes_of_spin_moments_μB": {"Ir": 0.47}, "net_spin_moment_μB_per_formula_unit": 0.92}, "without_it_on_the_same_k_points": {"sizes_of_spin_moments_μB": {"Ir": 0.49}, "net_spin_moment_μB_per_formula_unit": 0.97}, "list_of_orders": [{"order": "parallel spins", "energy_meV_per_magnetic_atom": 0}, {"order": "spins opposed in none of the Ir1–Ir2 pairs at 2.52 Å, none of the Ir1–Ir1 pairs at 4.37 Å, all of the Ir1–Ir2 pairs at 5.43 Å and all of the Ir1–Ir1 pairs at 6.10 Å", "energy_meV_per_magnetic_atom": 0.5}, {"order": "spins opposed in 1/3 of the Ir1–Ir2 pairs at 2.52 Å, 2/3 of the Ir1–Ir1 pairs at 4.37 Å, none of the Ir1–Ir2 pairs at 5.43 Å and 1/3 of the Ir1–Ir1 pairs at 6.10 Å (0.2 μB on Ir)", "energy_meV_per_magnetic_atom": 28}]}, "structure": {"cell": {"a": 4.368, "c": 16.655}, "sites": [["Ba", "3a", 0, 0, 0], ["Ir", "3a", 0, 0, 0.1844], ["Ir", "3a", 0, 0, 0.5105], ["Cu", "3a", 0, 0, 0.8178]], "relaxed_in": "r²SCAN", "starting_structure": "a calculated one from the Alexandria database"}, "ground_state": {"method": "r²SCAN", "program": "dft", "energy_above_hull_meV_per_atom": 44}, "notes_on_the_results": {"notes": ["By their coarse meshes of k-points, the list's energies can be several meV off.", "The polarisation is averaged over about 0.1 eV, and is negative since it favours the minority spin.", "The magnetic order is undecided, since the lowest states are too close to rank with confidence. One of them has opposed spins and no net moment, and the values are for another.", "This is the lowest state found from 11 collinear starts. The list's distances and energies, per Ir, are from rougher runs with fewer k-points, on the structure relaxed from parallel spins. With the full k-points, and relaxed only where that promised a gain, the best other state lies 0.2 meV per Ir higher. The list leaves out further states, from +30 up."]}}